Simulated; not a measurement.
{"formula": "Li2SnTeO6", "space_group": "Pnn2", "property": "surface energy and band edges", "of": {"face": "(1 0 1)", "terminations": ["half a plane of Li, with O at 0.12 Å beneath it as cut", "half a plane of Li, with O at 0.90 Å beneath it as cut"]}, "method": {"name": "r²SCAN on a slab", "program": "dft"}, "notes": ["The cut leaves half of one plane on each side, and a face that ends in a whole plane can have very different values.", "The cut breaks 15.6 Li–O (1.94 to 2.39 Å) and 3.9 Sn–O (2.05 Å) bonds per nm², for the two new faces together.", "The slab's two sides differ, so its energy and stress are their means, and any pair of numbers is in the order of the terminations.", "The slab is bare and stoichiometric. A learned potential (PET-OMat) chose its cut.", "The values leave out spin–orbit coupling.", "The remaining notes are on the crystal's structure and ground state.", "The gap in r²SCAN is typically 20 to 30% too narrow, by our tests."], "caution": "Some of these results are doubtful; see the notes after them.", "values": {"mean_surface_energy_J_per_m2": null, "ionisation_energy_eV": null, "electron_affinity_eV": null}, "structure": {"cell": {"a": 4.915, "b": 5.208, "c": 8.541}, "sites": [["Li", "2a", 0, 0, 0], ["Li", "2b", 0, 0.5, 0.3814], ["Sn", "2a", 0, 0, 0.5929], ["Te", "2b", 0, 0.5, 0.7837], ["O", "4c", 0.208, 0.1886, 0.7765], ["O", "4c", 0.2069, 0.6615, 0.6152], ["O", "4c", 0.266, 0.1601, 0.4362]], "relaxed_in": "r²SCAN", "starting_structure": "a measured one from the Crystallography Open Database", "slab": {"atoms": 200, "thickness_A": 21.3, "surface_cell": {"a": 9.85, "b": 10.42, "gamma": 90.0}}}, "ground_state": {"method": "r²SCAN", "program": "dft", "energy_above_hull_meV_per_atom": 0, "magnetic_order": "none"}, "notes_on_the_results": {"notes": ["Those differ slightly, which adds to the error of any difference between the runs, and can by itself fail a check.", "As cut, the slab has an electric field inside, from a polar cut or from charge that passes between its sides, and it wasn't relaxed. Another termination of this face needn't have one. Such a field tilts a slab's levels, and makes its energy depend on its thickness. So its figures are unreliable, and none is given as a value.", "The remaining notes are on the crystal's structure and ground state.", "The crystal's relaxation moved far from the starting structure."], "on_the_method": {"known_error": "None applies, since it gives no value."}}, "run_times": {"this_property": ["The learned potential PET-OMat, first guess at the structure, which DFT may not use (20 atoms): 12 s on 4 vCPUs (Intel Xeon).", "The learned potential PET-OMat, screening and relaxations of candidate slabs, 4 runs (at most 128 atoms): from 2.6 min (1 face) to 13 min (12 faces) on 16 vCPUs (AMD EPYC), summing to 23 min.", "r²SCAN single point, 2 runs (100 atoms, cell with vacuum): 3.0 min (12 k-points) and 14 min (66 k-points) on 16 vCPUs (AMD EPYC).", "r²SCAN single point, 12 runs: from 20 s (20 atoms, 72 k-points) to 7.3 min (40 atoms, 576 k-points) on 4 vCPUs (Intel Xeon), summing to 19 min.", "r²SCAN single point, 2 runs (cell with vacuum): 5 s (120 atoms, 12 k-points) and 6 s (200 atoms, 6 k-points) on one H100 GPU.", "r²SCAN single point, 4 runs (cell with vacuum): from 11 s (60 atoms, 6 k-points) to 9.0 min (200 atoms, 36 k-points) on 16 vCPUs (AMD EPYC), summing to 16 min.", "r²SCAN relaxation in a fixed cell, 3 runs (8 k-points, cell with vacuum): from 43 s (60 atoms, 7 steps) to 3.4 min (60 atoms, 8 steps) on 4 vCPUs, summing to 5.3 min.", "r²SCAN relaxation in a fixed cell (100 atoms, 8 k-points, cell with vacuum, 5 steps): 6 s on one H100 GPU.", "r²SCAN single point with band energies, 2 runs (bands at 29 k-points, cell with vacuum): 49 s (60 atoms, 15 k-points) and 3.1 min (100 atoms, 12 k-points) on 16 vCPUs.", "r²SCAN single point with band energies, 2 runs (20 atoms, bands at 1 k-point): 10 s (32 k-points) and 15 s (24 k-points) on 4 vCPUs (Intel Xeon).", "HSE06 single point with band energies (20 atoms, 24 k-points, bands at 1 k-point): 14 s on 16 vCPUs (AMD EPYC).", "HSE06 single point, 2 runs (6 k-points, cell with vacuum): 50 s (40 atoms) and 78 s (60 atoms) on 16 vCPUs (AMD EPYC).", "Together these used 18 vCPU-hours and 18 s of an H100.", "These runs were for 5 cuts of its faces together."]}}